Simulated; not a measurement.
{"formula": "C4H9Cl2N3Pt", "space_group": "C2/c", "property": "relaxed structure and formation energy", "method": {"name": "r²SCAN+rVV10", "program": "dft", "known_error": "On molecular and organic crystals with hydrogen in our tests, none with a Hubbard U, it put 14 formation energies 0.1 eV per atom below their measured enthalpies, and made volumes 5% too small, on average. Its competing phases and elements may have used any of our builds. Put on one zero, their energies agreed within 0.13 meV per atom in nine of ten, but about one magnetic run in fifty ended in another state."}, "notes": ["The values with spin–orbit coupling rest on a further run, with no atom moved. All the others leave it out.", "The hull is built from a list of measured and predicted phases of these elements, in the same method. Most of those were relaxed by a learned potential and then loosely by DFT, which in a few left the potential's cell as it was.", "In our tests the cohesive energies of 22 transition metals missed by 0.4 eV per atom on average, and a compound carries its elements' errors in proportion.", "The formation energy leaves out zero-point energy, which matters with so much hydrogen, and in our tests those of compounds rich in N–H bonds lay 0.06 to 0.19 eV per atom below their measured enthalpies.", "The cohesive energy is relative to free atoms, and not to free molecules.", "An organic compound can lie far above the hull and still keep, since its bonds change only over high barriers.", "The groups are judged by their atoms' distances, and leave out bonds to metals.", "A label such as C1 counts that element's sites, in the structure's order.", "The formation energy is relative to fcc Pt, graphite, N₂ molecules, H₂ molecules and Cl₂ molecules.", "Our list of phases has no other structure of this formula, so none was compared.", "In a crystal of molecules, the gap in r²SCAN+rVV10 was typically 35 to 45% narrower than by G₀W₀ in our tests.", "With spin–orbit coupling a gap in r²SCAN+rVV10 is usually too narrow, so it needn't be nearer the real one than the gap without."], "caution": "Some of these results are doubtful; see the notes after them.", "structure": {"cell": {"a": 16.007, "b": 9.797, "c": 12.647, "beta": 123.41}, "sites": [["Pt", "8f", 0.1498, 0.0639, 0.1921], ["C", "8f", 0.0499, 0.1863, 0.4642], ["C", "8f", 0.0773, 0.2862, 0.0059], ["C", "8f", 0.0889, 0.3921, 0.9306], ["C", "8f", 0.1556, 0.2058, 0.5046], ["N", "8f", 0.0075, 0.0971, 0.1203], ["N", "8f", 0.0165, 0.7264, 0.0172], ["N", "8f", 0.1506, 0.2095, 0.0863], ["H", "8f", 0.0288, 0.035, 0.3526], ["H", "8f", 0.0375, 0.477, 0.9077], ["H", "8f", 0.0705, 0.3349, 0.5874], ["H", "8f", 0.0728, 0.3468, 0.8423], ["H", "8f", 0.1658, 0.4291, 0.9829], ["H", "8f", 0.1595, 0.2958, 0.4563], ["H", "8f", 0.1813, 0.1173, 0.4782], ["H", "8f", 0.2044, 0.2229, 0.6066], ["H", "8f", 0.218, 0.2349, 0.101], ["Cl", "8f", 0.1431, 0.1038, 0.8177], ["Cl", "8f", 0.1825, 0.4774, 0.732]], "relaxed_in": "r²SCAN+rVV10", "before_relaxation": {"source": "a measured one from the Crystallography Open Database", "space_group": "C2/c", "cell": {"a": 16.07, "b": 9.886, "c": 12.995, "beta": 123.43}, "sites": [["Pt", "8f", 0.1506, 0.0664, 0.1948], ["C", "8f", 0.0496, 0.1833, 0.4651], ["C", "8f", 0.0784, 0.2816, 0.0075], ["C", "8f", 0.0897, 0.3851, 0.9326], ["C", "8f", 0.1567, 0.2007, 0.5094], ["N", "8f", 0.0076, 0.0979, 0.1199], ["N", "8f", 0.0162, 0.7323, 0.0178], ["N", "8f", 0.1512, 0.2089, 0.0898], ["H", "8f", 0.0263, 0.0598, 0.3555], ["H", "8f", 0.0449, 0.4613, 0.9159], ["H", "8f", 0.0616, 0.3197, 0.5833], ["H", "8f", 0.0728, 0.3447, 0.8545], ["H", "8f", 0.1588, 0.4173, 0.9782], ["H", "8f", 0.1658, 0.2885, 0.4819], ["H", "8f", 0.1766, 0.1283, 0.4757], ["H", "8f", 0.198, 0.1967, 0.5997], ["H", "8f", 0.2063, 0.2461, 0.1025], ["Cl", "8f", 0.1435, 0.0973, 0.8175], ["Cl", "8f", 0.1817, 0.4714, 0.7262]]}}, "values": {"formation_energy_eV_per_atom": -0.328, "energy_above_hull_meV_per_atom": 148, "cohesive_energy_eV_per_atom": 4.28, "band_gap_eV": 3.16, "gap_is_direct": false, "least_direct_gap_eV": 3.2, "density_g_per_cm3": 2.93, "volume_Å3_per_atom": 10.89, "magnetic_order": "none", "formation_energy_with_spin_orbit_eV_per_atom": -0.326, "band_gap_with_spin_orbit_eV": 2.99, "least_direct_gap_with_spin_orbit_eV": 3.03, "covalent_groups_of_non_metals_per_formula_unit": {"C4H9N3": 1}, "dimensions_of_bonding": 0, "is_polar": false, "nearest_neighbours_Å": {"N–H": 1.02, "C–H": 1.09, "C–N": 1.29, "Pt–N": 1.96, "H–Cl": 2.21, "Pt–Cl": 2.33}, "neighbours": {"Pt": "2 N at 1.96 Å (90° apart) and 2 Cl at 2.33 and 2.34 Å [PtN₂Cl₂ square, angles 87 to 94°]", "C1 and C2": "2 N at 1.29 to 1.37 Å and 1 C at 1.49 Å", "C3 and C4": "3 H at 1.09 Å and 1 C at 1.49 Å", "N1 and N3": "1 H at 1.02 Å, 1 C at 1.29 Å and 1 Pt at 1.96 Å (C–N–Pt 128°)", "N2": "1 H at 1.03 Å and 2 C at 1.36 and 1.37 Å (C–N–C 129°)", "H1": "1 N at 1.02 Å, facing 1 Cl at 2.51 Å (N–H···Cl 171°)", "H2, H4, H5, H6, H7 and H8": "1 C at 1.09 Å", "H3": "1 N at 1.03 Å, facing 1 Cl at 2.21 Å (N–H···Cl 177°)", "H9": "1 N at 1.02 Å, facing 1 Cl at 2.45 Å (N–H···Cl 149°)", "Cl1": "1 Pt at 2.33 Å", "Cl2": "1 H at 2.21 Å (bonded to another atom) and 1 Pt at 2.34 Å"}, "lowest_mixture_of_other_formulas": [{"formula": "NH4Cl", "space_group": "P-43m", "share_of_atoms": 0.632, "formation_energy_eV_per_atom": -0.706, "structure_is_from": "the Materials Project"}, {"formula": "C", "share_of_atoms": 0.184}, {"formula": "C3H6N6", "space_group": "P2_1/c", "share_of_atoms": 0.132, "formation_energy_eV_per_atom": -0.23}, {"formula": "Pt", "share_of_atoms": 0.053}], "energy_above_that_mixture_meV_per_atom": 148}, "measured": ["Measured at 120 K: a = 16.070 Å, b = 9.886 Å, c = 12.995 Å and β = 123.43° (Gushchin et al., Inorganic Chemistry, 2008; COD 4305200). The relaxed volume is 3.9% smaller. In the measured cell, the relaxed fractional coordinates put every atom but H within 0.10 Å of its measured place, and every H within 0.30 Å. A measured place of H is often rough, above all where it was found with X-rays, which hardly see H and put it too near the atom that it is bonded to.", "Measured: volume 11.33 Å³/atom (120 K, diffraction)."], "notes_on_the_results": {"notes": ["DFT reaches this structure both by itself and after a learned potential has taken the relaxation's first steps. No distortion of lower symmetry was looked for, except any that an order of spins or orbitals brings, so the crystal may be unstable against one.", "The strongest bonds, judged by their lengths, form separate PtC₄N₃H₉Cl₂ groups, and the shortest contact between those is H–H at 2.21 Å. Between atoms other than H it is C–C at 3.21 Å.", "The relaxed crystal is itself among the listed phases, and the Materials Project or the COD lists a sample in its space group.", "No moments survive from a start with parallel spins.", "The band gap is indirect, from a point near k = (0, 0.46, 0) to Γ. At their nearest, the two edges' k-points lie 0.29 Å⁻¹ apart. The least direct gap lies at a point near k = (0, 0.27, 0). Here k is in the reciprocal axes of the conventional cell.", "Its band edges weren't searched for again with spin–orbit coupling, so its gap with that may be too wide."]}, "run_times": {"relaxation_and_ground_state": ["The learned potential PET-MAD, first guess at the structure, which DFT may not use (76 atoms): 34 s on 4 vCPUs (AMD EPYC).", "r²SCAN+rVV10 single point, 3 runs (76 atoms): from 12 s (12 k-points) to 34 s (16 k-points, spin-polarised) on 16 vCPUs (Intel Xeon), summing to 79 s.", "r²SCAN+rVV10 relaxation, 5 runs (76 atoms): from 11 s (48 k-points, 2 steps) to 64 s (15 k-points, 12 steps) on 16 vCPUs, summing to 3.1 min.", "r²SCAN+rVV10 single point with band energies, 3 runs (76 atoms, 16 k-points): from 35 s (bands at 23 k-points) to 40 s (bands at 30 k-points) on 16 vCPUs (Intel Xeon), summing to 1.9 min.", "r²SCAN+rVV10+SOC single point with band energies (76 atoms, 12 k-points, bands at 13 k-points): 42 s on 16 vCPUs (Intel Xeon).", "Together these used 1.9 vCPU-hours."]}}